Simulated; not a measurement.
{"formula": "NaHI2O6", "space_group": "C2/c", "property": "Bader charges", "method": {"name": "r²SCAN, with Bader's analysis of the density", "program": "our DFT code", "known_error": "In our tests on over 100 crystals, our DFT code's and VASP's mean charges of an element differed by 0.01 e in the median, and by about 0.3 e at most, in perchlorates, where our DFT code's match a calculation with all the electrons."}, "notes": ["Sites are numbered by element in the order of the structure's list, and are given only where an element's atoms differ by 0.05 e or more.", "A Bader charge is not an oxidation state: in a salt it's usually smaller, and in an alloy it also counts how the atoms share the space.", "Our own script averages the atoms' charges, and gives any maximum of the density on a bond between two like atoms of a non-metal or metalloid to those atoms.", "The values leave out spin–orbit coupling.", "The remaining notes are on the crystal's structure and ground state.", "The gap in r²SCAN is typically 20 to 30% too narrow, by our tests."], "structure": {"cell": {"a": 8.247, "b": 12.316, "c": 6.424, "beta": 93.88}, "sites": [["Na", "4e", 0, 0.1079, 0.25], ["H", "4e", 0, 0.9043, 0.25], ["I", "8f", 0.1921, 0.3751, 0.1204], ["O", "8f", 0.0916, 0.0862, 0.9017], ["O", "8f", 0.1612, 0.4398, 0.3653], ["O", "8f", 0.2121, 0.237, 0.2137]], "relaxed_in": "r²SCAN", "starting_structure": "a calculated one from the Alexandria database"}, "values": {"mean_charges_e": {"Na": 0.91, "H": 0.65, "I": 2.67, "O": -1.15}, "charges_of_unlike_sites_e": {"O1": -1.19, "O2": -1.13, "O3": -1.14}, "mean_basin_volumes_Å3": {"Na": 9.5, "H": 1.2, "I": 18.1, "O": 18.2}}, "ground_state": {"method": "r²SCAN", "program": "our DFT code", "energy_above_hull_meV_per_atom": 74, "magnetic_order": "none"}, "notes_on_the_results": {"notes": ["The basins leave out 4% of the cell, where the density is under 0.001 electrons per bohr³."]}, "run_times": {"this_property": ["Our DFT code, r²SCAN single point with Bader charges (20 atoms, 120 k-points): 12 s on 16 vCPUs (Intel Xeon)."]}}